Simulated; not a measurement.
{"formula": "NaHF2", "space_group": "R-3m", "property": "refractive index and optical absorption", "method": {"name": "r²SCAN by independent particles, moved to HSE06's gap, without excitons, local fields, phonons or spin–orbit coupling", "program": "dft", "known_error": "In our tests on 54 crystals with direct gaps over 1.2 eV, it missed the refractive index measured below the gap by 3% on average, while Abbe numbers were about a quarter too high, and absorption near the edge was often only half the measured."}, "notes": ["The onsets rest on HSE06's gap, which is too narrow in such halides, and leave out excitons, which lower a real edge and so take back part of that error. In our tests on five, that gap lay from 1.5 eV under the measured edge of absorption to 0.3 above it.", "The remaining notes are on the crystal's structure and ground state.", "The gap of a halide in r²SCAN is typically 25 to 35% too narrow, by our tests."], "structure": {"cell": {"a": 3.427, "c": 13.712}, "sites": [["Na", "3a", 0, 0, 0], ["H", "3b", 0, 0, 0.5], ["F", "6c", 0, 0, 0.4172]], "relaxed_in": "r²SCAN", "starting_structure": "a measured one, of the deuterated compound, from the Crystallography Open Database"}, "values": {"refractive_index_at_long_wavelengths": 1.29, "electronic_permittivity": 1.67, "refractive_index_at_589_nm": 1.3, "refractive_index_at_589_nm_by_polarisation": {"across c": 1.27, "along c": 1.34}, "birefringence_at_long_wavelengths": 0.066, "birefringence_at_589_nm": 0.067, "abbe_number": 120, "onset_of_direct_absorption_at_1_per_μm_eV": 9.26, "onset_above_band_gap_eV": 0.04, "onset_of_direct_absorption_at_10_per_μm_eV": 9.87, "direct_absorption_at_589_nm_per_μm": 0, "efficiency_of_an_ideal_solar_cell_0.5_μm_thick_by_direct_absorption_percent": 0.0}, "measured": ["Measured: refractive index 1.26 (at 589 nm, middle principal value).", "Measured: refractive index 1.331 (at 589 nm, greatest principal value).", "Measured: refractive index 1.33 (single crystal, at 589 nm, along c)."], "ground_state": {"method": "r²SCAN", "program": "dft", "energy_above_hull_meV_per_atom": 0, "magnetic_order": "none"}, "notes_on_the_results": {"notes": ["Every transition is moved up by 1.33 eV, which makes the least direct gap 9.23 eV, as in HSE06. That is also its band gap, to within 0.02 eV.", "The transition across r²SCAN's least direct gap, at Γ, is allowed: its Kane energy 2|p|²/m is 2.10 eV, as a mean over polarisations (0.00 across c and 6.3 along c).", "Some polarisation reaches 1 per μm at 9.23 eV, and at 9.60 eV all of them do, a spread of 0.38 eV. By axis, it is first reached at 9.60 eV across c and 9.23 eV along c."]}, "run_times": {"this_property": ["HSE06 single point with band energies (4 atoms, 108 k-points, bands at 3 k-points): 6 s on 16 vCPUs (AMD EPYC).", "r²SCAN single point with independent-particle optics, 2 runs (4 atoms, 320 k-points): 4 s (1 k-point for the optics, 10 empty bands) and 17 s (14 empty bands) on 4 vCPUs (AMD EPYC).", "Together these used 3.0 vCPU-minutes."]}}